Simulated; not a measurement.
{"formula": "Cs2NaCrCl6", "space_group": "Fm-3m", "property": "electric field gradients and quadrupole couplings", "method": {"name": "r²SCAN+U+rVV10 (U = 1 eV on Cr)", "program": "dft", "known_error": "In our tests on 74 crystals, none a known magnet or with a U, 83 quadrupole couplings lay typically 10% from the measured ones, but small ones can be far off, and in four salts with nearly degenerate d orbitals Fe's Mössbauer splittings were mostly 1.6 to 3 times too large."}, "notes": ["The gradients are for atoms at rest. Vzz is the tensor's principal value of largest size. A coupling is the size of eQVzz/h, for the isotope's tabulated quadrupole moment Q (Stone, IAEA, INDC(NDS)-0833, 2021).", "The gradients are those of the magnetic state, whose order, uneven filling of the orbitals or slight distortion can give a site a gradient or an asymmetry that the structure's symmetry forbids. Where it makes a site's atoms differ, the largest is given. An NQR line leaves out the hyperfine field of that order, which would split it.", "The remaining notes are on the crystal's structure and ground state.", "In our tests on five chlorides and bromides, the gap in r²SCAN with a U was up to 1.5 eV too narrow.", "r²SCAN+U+rVV10 can choose the wrong magnetic order, or give one to a crystal that really has none."], "values": {"sites": {"Cs": {"Vzz_1e21_V_per_m2": 0.0}, "Na": {"Vzz_1e21_V_per_m2": 0.0}, "Cr": {"Vzz_1e21_V_per_m2": 0.0}, "Cl": {"Vzz_1e21_V_per_m2": 12.6, "asymmetry": 0.0, "Vzz_axis": "along ⟨100⟩ (towards a neighbouring Cr)", "isotope": "35Cl", "quadrupole_coupling_size_MHz": 24.8, "highest_NQR_line_MHz": 12.4}}}, "structure": {"cell": {"a": 10.213}, "sites": [["Cs", "8c", 0.25, 0.25, 0.25], ["Na", "4a", 0, 0, 0], ["Cr", "4b", 0.5, 0.5, 0.5], ["Cl", "24e", 0.2683, 0, 0]], "relaxed_in": "r²SCAN+U+rVV10 (U = 1 eV on Cr)", "starting_structure": "a calculated one from the Materials Project"}, "ground_state": {"method": "r²SCAN+U+rVV10", "program": "dft", "energy_above_hull_meV_per_atom": 0, "magnetic_order": "antiferromagnetic"}, "notes_on_the_results": {"notes": ["Among the atoms of Cl, Vzz lies along 3 different directions.", "By Löwdin's projections, Cl's p orbital along the axis of Vzz holds 1.72 electrons, and the two across it 1.88 each on average. These counts move charge from anions to cations, so they compare only between sites with like neighbours, and to about 0.03 electron. In our tests an imbalance of under 0.2 electron followed the gradient poorly.", "The remaining notes are on the crystal's structure and ground state.", "The spins lie 7.2 Å or more apart and hardly couple, so they would be paramagnetic at all but the lowest temperatures."]}, "run_times": {"this_property": ["r²SCAN+U+rVV10 single point with electric field gradients (20 atoms, 108 k-points, spin-polarised): 19 s on 16 vCPUs (AMD EPYC).", "r²SCAN+U+rVV10 single point (20 atoms, 108 k-points, spin-polarised): 23 s on 16 vCPUs (AMD EPYC).", "Together these used 11 vCPU-minutes."]}}